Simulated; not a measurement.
{"formula": "Cs3CeU2S6", "space_group": "C2/m", "property": "a calculation that gave no result", "of": {"calculation": "an absorption spectrum", "settings": {"gap": "HSE06", "wavelength": 589, "thickness": 500}}, "method": {"name": "an absorption spectrum, for the crystal as relaxed in r²SCAN+rVV10", "program": "dft"}, "notes": ["The remaining notes are on the crystal's structure and ground state.", "r²SCAN leaves the 4f electron of trivalent Ce at the Fermi level, which can make an insulator a metal. A partly filled 4f shell has several states in r²SCAN, and a calculation can end in one that is up to 0.1 eV per atom above the lowest.", "A partly filled 5f shell has several states in r²SCAN, and a calculation can end in one that is up to 0.1 eV per atom above the lowest, with another gap and another ranking of the magnetic orders.", "The ground state's moments on uranium are the spins alone, without the orbital moments that spin–orbit coupling brings. The real moments on uranium, and their order, may be quite different, or they may vanish.", "Beside the open 4f shell of trivalent Ce, Eu or Yb, the gap in r²SCAN+rVV10 usually opens at the 4f levels, and was 4 to 8 times too narrow in our tests on five oxides.", "With spin–orbit coupling a gap in r²SCAN+rVV10 is usually too narrow, so it needn't be nearer the real one than the gap without.", "r²SCAN+rVV10 can choose the wrong magnetic order, or give one to a crystal that really has none."], "structure": {"cell": {"a": 7.275, "b": 12.597, "c": 8.421, "beta": 106.73}, "sites": [["Cs", "2a", 0, 0, 0], ["Cs", "4g", 0, 0.3349, 0], ["Ce", "2d", 0, 0.5, 0.5], ["U", "4h", 0, 0.1665, 0.5], ["S", "4i", 0.225, 0, 0.6874], ["S", "8j", 0.2314, 0.3312, 0.6878]], "relaxed_in": "r²SCAN+rVV10", "starting_structure": "a calculated one from the Alexandria database"}, "ground_state": {"method": "r²SCAN+rVV10", "program": "dft", "energy_above_hull_meV_per_atom": 6, "magnetic_order": "antiferromagnetic"}, "notes_on_the_results": {"notes": ["The electrons settled in another state when the spectrum was calculated."]}, "run_times": {"this_calculation": ["r²SCAN+rVV10 single point with independent-particle optics, with its SCF unconverged (24 atoms, 147 k-points, 1 k-point for the optics, 104 empty bands, spin-polarised): 8.0 min on 16 vCPUs (Intel Xeon).", "r²SCAN+rVV10 single point with independent-particle optics (24 atoms, 147 k-points, 1 k-point for the optics, 104 empty bands, spin-polarised): 20 min on 32 vCPUs (Intel Xeon).", "Together these used 13 vCPU-hours."]}}